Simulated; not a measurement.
{"formula": "KSn2(AsO4)3", "space_group": "R-3c", "property": "Mössbauer parameters", "of": {"nucleus": "119Sn"}, "method": {"name": "r²SCAN", "program": "dft", "known_error": "In our tests its isomer shifts missed 27 measured ones by 0.12 mm/s on average, and its splittings were typically a quarter off, and too large for tin(II)."}, "notes": ["The parameters are for atoms at rest. Velocities are for the γ ray of 23.87 keV. The splitting has the sign of eQVzz, for the excited level's tabulated quadrupole moment Q of −132 mb (Stone, IAEA, INDC(NDS)-0833, 2021).", "The isomer shift is against CaSnO₃ or SnO₂, from the density at the nucleus by a straight line that is fitted to the measured shifts of 27 sites. How well it ranks similar crystals hasn't been tested.", "Spin–orbit coupling is left out, which can move the gradients at and beside Sn. In our tests it moved some heavy elements' by next to nothing, and Bi's in Bi₂Se₃ by over half.", "The remaining notes are on the crystal's structure and ground state.", "The gap in r²SCAN is typically 20 to 30% too narrow, by our tests."], "caution": "The crystal's structure or ground state is in some doubt; see the notes after the results.", "structure": {"cell": {"a": 8.87, "c": 24.298}, "sites": [["K", "6b", 0, 0, 0], ["Sn", "12c", 0, 0, 0.1491], ["As", "18e", 0.2828, 0, 0.25], ["O", "36f", 0.0323, 0.1895, 0.905], ["O", "36f", 0.0637, 0.2157, 0.1945]], "relaxed_in": "r²SCAN", "starting_structure": "a calculated one from the Materials Cloud three-dimensional crystals database, as copied in the data set Massive Atomic Diversity"}, "values": {"sites": {"Sn": {"isomer_shift_mm_per_s": -0.22, "quadrupole_splitting_mm_per_s": 0.07, "Vzz_1e21_V_per_m2": -0.79, "asymmetry": 0, "Vzz_axis": "along c"}}}, "ground_state": {"method": "r²SCAN", "program": "dft", "energy_above_hull_meV_per_atom": 13, "magnetic_order": "none"}, "notes_on_the_results": {"notes": ["By Löwdin's projections, Sn's valence shell holds 0.75 s and 1.39 p electrons, of which the p orbital along the axis of Vzz holds 0.47 electrons, and the two across it 0.46 each on average. These counts move charge from anions to cations, so they compare only between sites with like neighbours, and to about 0.03 electron. In our tests an imbalance of under 0.2 electron followed the gradient poorly. In a few test crystals an s electron was worth about +3.6 mm/s of shift, and a p electron −0.4.", "The remaining notes are on the crystal's structure and ground state.", "The crystal lies 13 meV per atom above another structure of this formula, one built by analogy with a form of KSn₂P₃O₁₂, in space group R-3."]}, "run_times": {"this_property": ["r²SCAN single point with electric field gradients (36 atoms, 108 k-points): 11 s on 16 vCPUs (AMD EPYC).", "r²SCAN single point (36 atoms, 108 k-points): 17 s on 16 vCPUs (AMD EPYC).", "Together these used 7.5 vCPU-minutes."]}}